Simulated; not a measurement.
{"formula": "TaClF8", "space_group": "Pcca", "property": "lattice thermal conductivity", "of": {"temperature_K": 300}, "method": {"name": "harmonic phonons by finite displacements in r²SCAN+rVV10", "program": "Our DFT code for the forces and phonopy 4.13 for the interpolation, with our own scripts for the force constants and sums", "known_error": "In our tests of r²SCAN, 11 of 136 crystals with a measured structure had an imaginary mode, and in 7 crystals whose lowest mode was at 20i to 73i cm⁻¹, VASP's lay within 9 cm⁻¹ of it."}, "notes": ["The low modes, which move whole molecules or free atoms against one another, weren't tested against measurement.", "The values leave out spin–orbit coupling.", "The remaining notes are on the crystal's structure and ground state.", "In a crystal of molecules, the gap in r²SCAN+rVV10 was typically 35 to 45% narrower than by G₀W₀ in our tests."], "caution": "Some of these results are doubtful; see the notes after them.", "values": {"conductivity_W_per_m_K": null}, "structure": {"cell": {"a": 9.674, "b": 5.757, "c": 10.347}, "sites": [["Ta", "4c", 0, 0.3976, 0.25], ["Cl", "4d", 0.25, 0, 0.0326], ["F", "8f", 0.1016, 0.3718, 0.4051], ["F", "8f", 0.1204, 0.3791, 0.6847], ["F", "8f", 0.116, 0.144, 0.1804], ["F", "8f", 0.1475, 0.1118, 0.9283]], "relaxed_in": "r²SCAN+rVV10", "starting_structure": "a measured one from the Crystallography Open Database"}, "ground_state": {"method": "r²SCAN+rVV10", "program": "our DFT code", "energy_above_hull_meV_per_atom": 0, "magnetic_order": "none"}, "notes_on_the_results": {"notes": ["No conductivity was calculated, since the Boltzmann equation needs every phonon to be real.", "There are imaginary modes at 1 of the 8 wavevectors that were calculated. The lowest calculated mode is 23i cm⁻¹ at Γ. It has 97% of its kinetic energy on F. F moves furthest. So the crystal would probably distort at 0 K, unless zero-point motion prevents it. Heat can make such a structure stable, which harmonic phonons can't show.", "The remaining notes are on the crystal's structure and ground state.", "Its volume ends 7% smaller than in the measured structure from which it began. The calculation leaves out thermal and zero-point expansion."]}, "run_times": {"this_property": ["Our DFT code, r²SCAN+rVV10 single point (40 atoms, 16 k-points): 26 s on 4 vCPUs (Intel Xeon).", "Our DFT code, r²SCAN+rVV10 single point, 141 runs: from 7 s (40 atoms, 16 k-points) to 41 s (80 atoms, 8 k-points) on 16 vCPUs, summing to 39 min.", "Our DFT code, r²SCAN DFPT permittivity and Born charges with their ground state (40 atoms, 16 k-points, further k-points of its own for the field's response): 97 s on 16 vCPUs (Intel Xeon).", "phonopy, phonon spectrum and thermal properties from given force constants (40 atoms): 11 s on 4 vCPUs (AMD EPYC).", "phonopy, phonon density of states from given force constants (40 atoms): 4 s on 4 vCPUs (AMD EPYC).", "Together these used 11 vCPU-hours."]}}